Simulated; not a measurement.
{"series": "decomposition of an adsorbed fragment, as the site changes (reaction: SiH₂* → SiH* + H*; crystal: Ge; face: (001)-2×1; cover of the other sites: none; strain: strained by +1.5% in its plane)", "what_changes": "the site", "about": "These values are gathered from the members' own records, and the series may have further members that aren't given here. A pair of members is compared in the methods that have both. The methods disagree on it if two put it in opposite orders, each by more than any stated margin, and it's otherwise too close to tell if one is within that margin. Signs are counted likewise. A percentage is null where the mean size is within the margin. Agreement between methods doesn't show that they're right.", "quantities": [{"quantity": "the barrier from the lowest earlier minimum on the surface to the saddle, in eV", "methods_and_checks": ["Plane-wave PAW DFT on slabs in the DFT code, with no zero-point terms. A learned potential proposed the structures, r²SCAN+rVV10 converged them, and any other method is a single point on those. This sort of step missed our check against measurements. Against a barrier that we estimated from the measured lifetime of SiH₃ on Si(001) and an assumed prefactor, with zero-point terms added and the lowest of our mechanisms, r²SCAN+rVV10 was 0.34 eV too low (36% of its size). On the same structures the error was 0.34 eV (37%) in HSE06-D3(BJ), 0.53 eV (56%) in rev-vdW-DF2, 0.40 eV (43%) in RPBE. RPBE has no dispersion term, so can put a state that dispersion binds, as it does a large adsorbed molecule, far too high. The methods' agreement is therefore also counted without it."], "members": [{"member": "bridging neighbouring atoms of two dimers in one row (Ge and Ge)", "note": "Its own record lists a doubt.", "r²SCAN+rVV10": 1.03, "HSE06-D3(BJ)": 1.06, "rev-vdW-DF2": 0.75, "RPBE": 0.87}, {"member": "bridging the two atoms of one dimer (Ge and Ge)", "r²SCAN+rVV10": 1.39, "HSE06-D3(BJ)": 1.52, "rev-vdW-DF2": 1.2, "RPBE": 1.3}], "agreement": {"margin": 0.03, "all methods but RPBE": {"on_each_member's_sign": {"agree": 2, "disagree": 0}, "on_each_pair's_order": {"agree": 1, "disagree": 0}}, "all methods": {"on_each_member's_sign": {"agree": 2, "disagree": 0}, "on_each_pair's_order": {"agree": 1, "disagree": 0}}, "HSE06-D3(BJ) against r²SCAN+rVV10": {"on_each_member's_sign": {"agree": 2, "disagree": 0}, "on_each_pair's_order": {"agree": 1, "disagree": 0}, "mean_difference": 0.08, "mean_absolute_difference_as_percent_of_the_mean_size": 6.6, "mean_absolute_difference_in_changes_between_members_as_percent_of_their_mean_size": 27.8}, "rev-vdW-DF2 against r²SCAN+rVV10": {"on_each_member's_sign": {"agree": 2, "disagree": 0}, "on_each_pair's_order": {"agree": 1, "disagree": 0}, "mean_difference": -0.235, "mean_absolute_difference_as_percent_of_the_mean_size": 19.4, "mean_absolute_difference_in_changes_between_members_as_percent_of_their_mean_size": 25.0}, "RPBE against r²SCAN+rVV10": {"on_each_member's_sign": {"agree": 2, "disagree": 0}, "on_each_pair's_order": {"agree": 1, "disagree": 0}, "mean_difference": -0.125, "mean_absolute_difference_as_percent_of_the_mean_size": 10.3, "mean_absolute_difference_in_changes_between_members_as_percent_of_their_mean_size": 19.4}}}, {"quantity": "the largest rise on the whole way from the reactants to the products, any desorption included, in eV", "methods_and_checks": ["Plane-wave PAW DFT on slabs in the DFT code, with no zero-point terms. A learned potential proposed the structures, r²SCAN+rVV10 converged them, and any other method is a single point on those. This sort of step missed our check against measurements. Against a barrier that we estimated from the measured lifetime of SiH₃ on Si(001) and an assumed prefactor, with zero-point terms added and the lowest of our mechanisms, r²SCAN+rVV10 was 0.34 eV too low (36% of its size). On the same structures the error was 0.34 eV (37%) in HSE06-D3(BJ), 0.53 eV (56%) in rev-vdW-DF2, 0.40 eV (43%) in RPBE. RPBE has no dispersion term, so can put a state that dispersion binds, as it does a large adsorbed molecule, far too high. The methods' agreement is therefore also counted without it."], "members": [{"member": "bridging neighbouring atoms of two dimers in one row (Ge and Ge)", "note": "Its own record lists a doubt.", "r²SCAN+rVV10": 1.03, "HSE06-D3(BJ)": 1.06, "rev-vdW-DF2": 0.75, "RPBE": 0.87}, {"member": "bridging the two atoms of one dimer (Ge and Ge)", "r²SCAN+rVV10": 1.39, "HSE06-D3(BJ)": 1.52, "rev-vdW-DF2": 1.2, "RPBE": 1.3}], "agreement": {"margin": 0.03, "all methods but RPBE": {"on_each_member's_sign": {"agree": 2, "disagree": 0}, "on_each_pair's_order": {"agree": 1, "disagree": 0}}, "all methods": {"on_each_member's_sign": {"agree": 2, "disagree": 0}, "on_each_pair's_order": {"agree": 1, "disagree": 0}}, "HSE06-D3(BJ) against r²SCAN+rVV10": {"on_each_member's_sign": {"agree": 2, "disagree": 0}, "on_each_pair's_order": {"agree": 1, "disagree": 0}, "mean_difference": 0.08, "mean_absolute_difference_as_percent_of_the_mean_size": 6.6, "mean_absolute_difference_in_changes_between_members_as_percent_of_their_mean_size": 27.8}, "rev-vdW-DF2 against r²SCAN+rVV10": {"on_each_member's_sign": {"agree": 2, "disagree": 0}, "on_each_pair's_order": {"agree": 1, "disagree": 0}, "mean_difference": -0.235, "mean_absolute_difference_as_percent_of_the_mean_size": 19.4, "mean_absolute_difference_in_changes_between_members_as_percent_of_their_mean_size": 25.0}, "RPBE against r²SCAN+rVV10": {"on_each_member's_sign": {"agree": 2, "disagree": 0}, "on_each_pair's_order": {"agree": 1, "disagree": 0}, "mean_difference": -0.125, "mean_absolute_difference_as_percent_of_the_mean_size": 10.3, "mean_absolute_difference_in_changes_between_members_as_percent_of_their_mean_size": 19.4}}}, {"quantity": "the reaction energy, in eV", "methods_and_checks": ["Plane-wave PAW DFT on slabs in the DFT code, with no zero-point terms. A learned potential proposed the structures, r²SCAN+rVV10 converged them, and any other method is a single point on those. This sort of step missed our check against measurements. Against a barrier that we estimated from the measured lifetime of SiH₃ on Si(001) and an assumed prefactor, with zero-point terms added and the lowest of our mechanisms, r²SCAN+rVV10 was 0.34 eV too low (36% of its size). On the same structures the error was 0.34 eV (37%) in HSE06-D3(BJ), 0.53 eV (56%) in rev-vdW-DF2, 0.40 eV (43%) in RPBE. RPBE has no dispersion term, so can put a state that dispersion binds, as it does a large adsorbed molecule, far too high. The methods' agreement is therefore also counted without it."], "members": [{"member": "bridging neighbouring atoms of two dimers in one row (Ge and Ge)", "note": "Its own record lists a doubt.", "r²SCAN+rVV10": -0.38, "HSE06-D3(BJ)": -0.39, "rev-vdW-DF2": -0.46, "RPBE": -0.38}, {"member": "bridging the two atoms of one dimer (Ge and Ge)", "r²SCAN+rVV10": 0.32, "HSE06-D3(BJ)": 0.31, "rev-vdW-DF2": 0.23, "RPBE": 0.32}], "agreement": {"margin": 0.03, "all methods but RPBE": {"on_each_member's_sign": {"agree": 2, "disagree": 0}, "on_each_pair's_order": {"agree": 1, "disagree": 0}}, "all methods": {"on_each_member's_sign": {"agree": 2, "disagree": 0}, "on_each_pair's_order": {"agree": 1, "disagree": 0}}, "HSE06-D3(BJ) against r²SCAN+rVV10": {"on_each_member's_sign": {"agree": 2, "disagree": 0}, "on_each_pair's_order": {"agree": 1, "disagree": 0}, "mean_difference": -0.01, "mean_absolute_difference_as_percent_of_the_mean_size": 2.9, "mean_absolute_difference_in_changes_between_members_as_percent_of_their_mean_size": 0.0}, "rev-vdW-DF2 against r²SCAN+rVV10": {"on_each_member's_sign": {"agree": 2, "disagree": 0}, "on_each_pair's_order": {"agree": 1, "disagree": 0}, "mean_difference": -0.085, "mean_absolute_difference_as_percent_of_the_mean_size": 24.3, "mean_absolute_difference_in_changes_between_members_as_percent_of_their_mean_size": 1.4}, "RPBE against r²SCAN+rVV10": {"on_each_member's_sign": {"agree": 2, "disagree": 0}, "on_each_pair's_order": {"agree": 1, "disagree": 0}, "mean_difference": 0.0, "mean_absolute_difference_as_percent_of_the_mean_size": 0.0, "mean_absolute_difference_in_changes_between_members_as_percent_of_their_mean_size": 0.0}}}]}